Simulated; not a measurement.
{"formula": "Ag2CrV2S6", "space_group": "C2/m", "property": "refractive index and optical absorption", "method": {"name": "r²SCAN by independent particles, moved to HSE06's gap, without excitons, local fields, phonons or spin–orbit coupling", "program": "dft", "known_error": "We have no test on magnets, and in our tests on 54 other crystals with direct gaps over 1.2 eV, it missed the refractive index measured below the gap by 3% on average."}, "notes": ["HSE06 can open a false gap in a magnetic chalcogenide, pnictide or intermetallic compound of V, Cr, Fe, Co or Ni that is really a metal, or make a real gap far too wide: in one of our tests three times the measured one.", "The onsets share the error of HSE06's gap. In our tests on 44 magnetic insulators of 3d metals, HSE06 missed the measured gap, mostly an edge of absorption, by 0.7 eV on average, and was usually too wide.", "The remaining notes are on the crystal's structure and ground state.", "r²SCAN can choose the wrong magnetic order, or give one to a crystal that really has none."], "caution": "Some of these results are doubtful; see the notes after them.", "structure": {"cell": {"a": 5.839, "b": 10.261, "c": 7.54, "beta": 104.27}, "sites": [["Ag", "4g", 0, 0.1646, 0], ["Cr", "2c", 0, 0, 0.5], ["V", "4h", 0, 0.3583, 0.5], ["S", "4i", 0.3922, 0, 0.703], ["S", "8j", 0.1058, 0.1708, 0.3228]], "relaxed_in": "r²SCAN", "starting_structure": "a calculated one from the Alexandria database"}, "values": {"refractive_index_at_long_wavelengths": 3.49, "electronic_permittivity": 12.4, "refractive_index_at_589_nm": 2.78, "refractive_index_at_589_nm_by_polarisation": {"at 5° from a": 2.0, "nearly perpendicular to the ab plane": 2.96, "along b": 3.37}, "birefringence_at_long_wavelengths": 1.199, "birefringence_at_589_nm": 1.365, "abbe_number": null, "onset_of_direct_absorption_at_1_per_μm_eV": 1.05, "onset_above_band_gap_eV": 0.26, "onset_of_direct_absorption_at_10_per_μm_eV": 1.2, "direct_absorption_at_589_nm_per_μm": 13, "efficiency_of_an_ideal_solar_cell_0.5_μm_thick_by_direct_absorption_percent": 20.9}, "ground_state": {"method": "r²SCAN", "program": "dft", "energy_above_hull_meV_per_atom": 34, "magnetic_order": "antiferromagnetic"}, "notes_on_the_results": {"notes": ["Every transition is moved up by 0.75 eV, which makes the least direct gap 1.03 eV, as in HSE06. The band gap in HSE06 is 0.78 eV, and without phonons nothing is absorbed between the two.", "The transition across r²SCAN's least direct gap is weak: its Kane energy 2|p|²/m is 0.02 eV, as a mean over polarisations. The first transition at that point whose mean Kane energy is 1 eV or more lies 2.85 eV higher.", "Some polarisation reaches 1 per μm at 1.03 eV, and at 1.21 eV all of them do, a spread of 0.17 eV. The first polarisation lies along b and the last at 3° from c, 90° apart.", "Up to 8 eV, the mean ε₂, smoothed by 0.1 eV, has peaks of 21 at 1.3 eV and 10 at 4.5 eV.", "Light of 589 nm lies above the direct gap, so the index there is the real part of a complex one, which we haven't tested and which can change fast with the wavelength. The mean index rises by 0.7247 from 656 to 486 nm, for an Abbe number of 2.5, which doesn't count, since the crystal absorbs at or near those wavelengths.", "The mean indices, the absorption, its onsets and the efficiency are from n and k averaged over the three principal polarisations, whose permittivities are the eigenvalues of the complex tensor. The electronic permittivity is the mean of those eigenvalues in the static limit, and so needn't be the mean index squared. At 589 nm the three polarisations have indices of 2.01, 2.96 and 3.37, and coefficients 4πk/λ of 28, 3.0 and 8.8 per μm. The onsets that are given for single polarisations are for linear ones, which needn't be these. Where the polarisations differ much, a real film or powder can be far from their mean, depending on its grains' size and orientation.", "Sunlight (AM1.5G) offers 55.6 mA/cm² above the band gap of 0.78 eV, of which a film 500 nm thick on a mirror, with no reflection at its front, absorbs 45.7 by direct transitions. With only the radiative loss of a perfect absorber with that gap, a film's efficiency would be 20.9%. That is as uncertain as the absorption near the edge.", "The shift exceeds the gap that it corrects, so the strength of the absorption near the edge is uncertain. Where that absorption is strong, the index is uncertain too, even at long wavelengths. In a magnet one shift for all transitions is crude, and those within an ion's own shell, which colour many such crystals, are missing.", "The remaining notes are on the crystal's structure and ground state.", "Calculated moments can open a gap as narrow as this crystal's in one that is really a metal, as r²SCAN's do in TaSe₂, though a real gap may also be wider."]}, "run_times": {"this_property": ["HSE06 single point with band energies, 2 runs (22 atoms, 20 k-points, bands at 11 k-points, spin-polarised): 39 to 55 s each on 16 vCPUs (AMD EPYC).", "PBEsol+U single point, 6 runs (22 atoms, 6 k-points, spin-polarised): 8 to 24 s each on 4 vCPUs (AMD EPYC), summing to 95 s.", "PBEsol+U search for the lowest filling of the orbitals (22 atoms, 6 k-points, spin-polarised, light settings): 6.7 min on 4 vCPUs (AMD EPYC).", "r²SCAN single point with independent-particle optics (22 atoms, 240 k-points, 120-point k-mesh for the optics, 229 bands, k·p interpolation between the k-points, spin-polarised): 2.6 min on 16 vCPUs (AMD EPYC).", "r²SCAN single point with independent-particle optics (22 atoms, 240 k-points, 1 k-point for the optics, 57 empty bands, spin-polarised): 2.5 min on 16 vCPUs (AMD EPYC).", "Together these used 2.3 vCPU-hours."]}}